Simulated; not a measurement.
{"formula": "K3Sm2AcTe6", "space_group": "C2/m", "property": "band gap", "method": {"name": "HSE06, without phonons or spin–orbit coupling, but for the values that name the coupling", "program": "our DFT code", "known_error": "In our tests on six semiconductors with 4f electrons in the core, HSE06's gap was narrower than the measured one, mostly an edge of absorption, by 0.35 eV on average and by up to 0.6."}, "notes": ["HSE06's band edges were sought on its k-mesh, at points where the ground state's bands lie at or near their edges, and where its own levels pointed to a narrower gap. So a place that symmetry doesn't fix is usually taken from those bands, and is only rough.", "Real 4f levels can lie within the gap, and absorb light below it.", "Coordinates of k are in the reciprocal axes of the conventional cell.", "The remaining notes are on the crystal's structure and ground state.", "Sm is calculated as trivalent, with its 4f electrons held in the core, so their moment and levels are left out. Its PAW file is pslibrary's, regenerated with an added f projector that was set by agreement with VASP.", "Sm's empty 4f level may really lie below the conduction band, and narrow the gap.", "The ground state's values with spin–orbit coupling are our DFT code's without it, plus the changes that VASP finds in r²SCAN, since our DFT code can't add it with our PAW files that hold 4f electrons in the core."], "caution": "The crystal's structure or ground state is in some doubt; see the notes after the results.", "structure": {"cell": {"a": 8.018, "b": 13.891, "c": 8.539, "beta": 108.3}, "sites": [["K", "2a", 0, 0, 0], ["K", "4g", 0, 0.3372, 0], ["Sm", "4h", 0, 0.1673, 0.5], ["Ac", "2d", 0, 0.5, 0.5], ["Te", "4i", 0.2253, 0, 0.7185], ["Te", "8j", 0.2472, 0.3263, 0.7197]], "relaxed_in": "r²SCAN+rVV10", "starting_structure": "a calculated one from the Alexandria database"}, "values": {"band_gap_eV": 2.1, "gap_type": "indirect", "valence_top_at": "Γ", "conduction_bottom_at": "zone-boundary point k = (0, 1, 0)", "least_direct_gap_eV": 2.57, "least_direct_gap_at": "near k = (0, 0.87, 0)", "band_gap_with_spin_orbit_eV": 1.81, "least_direct_gap_with_spin_orbit_eV": 2.43}, "ground_state": {"method": "r²SCAN+rVV10", "program": "our DFT code", "energy_above_hull_meV_per_atom": 7, "band_gap_eV": 1.74, "band_gap_with_spin_orbit_eV": 1.45, "magnetic_order_without_4f_moments": "none"}, "notes_on_the_results": {"notes": ["The gap with spin–orbit coupling is HSE06's, less the 0.29 eV that the coupling takes from the gap in VASP's r²SCAN on this structure. That is only an estimate, and may be too wide, since VASP's band edges weren't searched for. The least direct gap with it is estimated in the same way. The coupling can't be added in our DFT code, since our PAW files with 4f electrons in the core are only scalar-relativistic.", "The remaining notes are on the crystal's structure and ground state.", "The ground state's band edges weren't searched for again with spin–orbit coupling, so its gap with that may be too wide."]}, "run_times": {"this_property": ["Our DFT code, HSE06 single point with band energies (12 atoms, 3×3×3 k-mesh, bands at 7 k-points): 3.7 min on 32 vCPUs (Intel Xeon)."]}}